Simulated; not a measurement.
{"formula": "ZnC6H2O4N2·2H2O", "space_group": "P-1", "property": "band gap", "method": {"name": "HSE06, without phonons or spin–orbit coupling, but for the values that name the coupling", "program": "dft", "known_error": "In our tests on 150 semiconductors to which it gave 1 to 4 eV, HSE06 missed the measured gap by 0.3 eV on average, and was up to about 1 eV too narrow in ionic ones."}, "notes": ["Coordinates of k are in the reciprocal axes of the conventional cell."], "structure": {"cell": {"a": 4.973, "b": 6.392, "c": 7.007, "alpha": 100.38, "beta": 102.99, "gamma": 112.57}, "sites": [["Zn", "1a", 0, 0, 0], ["C", "2i", 0.0938, 0.8758, 0.3796], ["C", "2i", 0.1058, 0.8575, 0.576], ["C", "2i", 0.2151, 0.7454, 0.247], ["O", "2i", 0.1916, 0.7724, 0.0697], ["O", "2i", 0.3351, 0.6288, 0.3233], ["O", "2i", 0.4365, 0.287, 0.1323], ["N", "2i", 0.0132, 0.9832, 0.695], ["H", "2i", 0.1978, 0.7459, 0.6371], ["H", "2i", 0.4274, 0.436, 0.1912], ["H", "2i", 0.4182, 0.6934, 0.9452]], "relaxed_in": "r²SCAN+rVV10", "starting_structure": "a measured one from the Crystallography Open Database"}, "values": {"band_gap_eV": 3.61, "gap_type": "indirect", "valence_top_at": "Γ", "conduction_bottom_at": "zone-boundary point k = (0.5, −0.5, 0)", "least_direct_gap_eV": 3.8, "least_direct_gap_at": "zone-boundary point k = (0.5, −0.5, 0)", "band_gap_with_spin_orbit_eV": 3.61}, "ground_state": {"method": "r²SCAN+rVV10", "program": "dft", "energy_above_hull_meV_per_atom": 150, "band_gap_eV": 2.28, "magnetic_order": "none"}, "notes_on_the_results": {"notes": ["Spin–orbit coupling doesn't change the gap in r²SCAN on this structure, and so is taken not to change HSE06's.", "The remaining notes are on the crystal's structure and ground state.", "Its volume ends 6% smaller than in the measured structure from which it began. The calculation leaves out thermal and zero-point expansion."]}, "run_times": {"this_property": ["HSE06 single point with band energies (21 atoms, 60 k-points, bands at 7 k-points): 24 s on 16 vCPUs (AMD EPYC).", "r²SCAN single point (21 atoms, 60 k-points): 9 s on 4 vCPUs (AMD EPYC).", "r²SCAN single point (21 atoms, 240 k-points): 13 s on 16 vCPUs (AMD EPYC).", "r²SCAN single point with band energies, 3 runs (21 atoms, 60 k-points): from 6 s (bands at 30 k-points) to 10 s (bands at 212 k-points) on 16 vCPUs (AMD EPYC), summing to 23 s.", "r²SCAN+SOC single point with band energies (21 atoms, 60 k-points, with a search for the band edges over many further k-points): 16 s on 16 vCPUs (AMD EPYC).", "Together these used 21 vCPU-minutes.", "Of these, the runs added for a study of the band edges with spin–orbit coupling (methods run: r²SCAN, r²SCAN+SOC) used 14 vCPU-minutes.", "A calculation may also rest on runs that weren't added for it."]}}